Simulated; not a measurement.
{"series": "Exchange of X in WX5 with SiH4, giving the hydride and SiH3–X, in the gas", "what_changes": "the ligand X", "about": "These values are gathered from the members' own records, and the series may have further members that aren't given here. A pair of members is compared in the methods that have both. The methods disagree on it if two put it in opposite orders, each by more than any stated margin, and it's otherwise too close to tell if one is within that margin. Signs are counted likewise. A percentage is null where the mean size is within the margin. Agreement between methods doesn't show that they're right.", "quantities": [{"quantity": "the reaction's enthalpy at 298 K, in kJ/mol", "methods_and_checks": ["Single points, in Gaussian bases, on PBE0-D3(BJ) structures, with shared vibrational and spin–orbit terms. CCSD(T) is in a triple-zeta basis, with MP2's correction to quadruple zeta. A member may never have been made. The check that follows covers only the members that are marked as within it. On 30 measured exchange enthalpies (nearly all the mean, per ligand, of replacing all of a centre's halides, methyls or hydrides with HF or water), ωB97M-V is off by a mean of 5 kJ/mol (11%), and passes the marks that were set beforehand."], "members": [{"member": "WF5 (X = F)", "ωB97M-V": -28.7, "PBE0-D3(BJ)": -22.0, "r²SCAN-D4": -17.3, "ωB97M(2)": -26.2, "CCSD(T)": -31.5}, {"member": "WCl5 (X = Cl)", "note": "WCl5 has a degenerate ground state, whose spin–orbit lowering (about 13 kJ/mol to first order) is treated only roughly, and may be missed in part or wholly. Every method shares that error.", "ωB97M-V": -0.7, "PBE0-D3(BJ)": 5.8, "r²SCAN-D4": 12.5, "ωB97M(2)": 8.3, "CCSD(T)": 4.6}, {"member": "WBr5 (X = Br)", "note": "WBr5 has a degenerate ground state, whose spin–orbit lowering (about 14 kJ/mol to first order) is treated only roughly, and may be missed in part or wholly. Every method shares that error.", "ωB97M-V": -3.9, "PBE0-D3(BJ)": 3.2, "r²SCAN-D4": 7.2, "ωB97M(2)": 11.3, "CCSD(T)": 5.8}], "agreement": {"margin": 4.0, "all methods": {"on_each_member's_sign": {"agree": 1, "disagree": 0, "too_close_to_tell": 2}, "on_each_pair's_order": {"agree": 2, "disagree": 0, "too_close_to_tell": 1}}, "PBE0-D3(BJ) against ωB97M-V": {"on_each_member's_sign": {"agree": 1, "disagree": 0, "too_close_to_tell": 2}, "on_each_pair's_order": {"agree": 2, "disagree": 0, "too_close_to_tell": 1}, "mean_difference": 6.77, "mean_absolute_difference_as_percent_of_the_mean_size": 61.0, "mean_absolute_difference_in_changes_between_members_as_percent_of_their_mean_size": 2.1}, "r²SCAN-D4 against ωB97M-V": {"on_each_member's_sign": {"agree": 1, "disagree": 0, "too_close_to_tell": 2}, "on_each_pair's_order": {"agree": 2, "disagree": 0, "too_close_to_tell": 1}, "mean_difference": 11.9, "mean_absolute_difference_as_percent_of_the_mean_size": 107.2, "mean_absolute_difference_in_changes_between_members_as_percent_of_their_mean_size": 7.5}, "ωB97M(2) against ωB97M-V": {"on_each_member's_sign": {"agree": 1, "disagree": 0, "too_close_to_tell": 2}, "on_each_pair's_order": {"agree": 2, "disagree": 0, "too_close_to_tell": 1}, "mean_difference": 8.9, "mean_absolute_difference_as_percent_of_the_mean_size": 80.2, "mean_absolute_difference_in_changes_between_members_as_percent_of_their_mean_size": 45.4}, "CCSD(T) against ωB97M-V": {"on_each_member's_sign": {"agree": 1, "disagree": 0, "too_close_to_tell": 2}, "on_each_pair's_order": {"agree": 2, "disagree": 0, "too_close_to_tell": 1}, "mean_difference": 4.07, "mean_absolute_difference_as_percent_of_the_mean_size": 53.5, "mean_absolute_difference_in_changes_between_members_as_percent_of_their_mean_size": 44.6}}}, {"quantity": "the saddle point's enthalpy over the separate reactants at 298 K, in kJ/mol", "methods_and_checks": ["Single points, in Gaussian bases, on PBE0-D3(BJ) structures, with shared vibrational and spin–orbit terms. CCSD(T) is in a triple-zeta basis, with MP2's correction to quadruple zeta. A member may never have been made. The check that follows covers only the members that are marked as within it. A check on 9 measured activation energies (of β-hydride elimination from alkyls of B, Al and Ga, and of the decay of SiH4, Si2H6 and GeH4) missed its marks, as only 5 gave a saddle in PBE0. With ωB97M-V added for such saddles, 9 of the same cases give one, and ωB97M-V is off by a mean of 10 kJ/mol (6.3%), and most on Si2H6, whose saddle lies under its products. Its changes between like molecules are 83% off, and too few are clear for a verdict. Any complex of the two reactants isn't calculated here. Where a Lewis acid meets a base such as NH3 or H2O, the barrier from their complex can be higher by 100 kJ/mol or more."], "members": [{"member": "WF5 (X = F)", "ωB97M-V": 31.8, "PBE0-D3(BJ)": 32.1, "r²SCAN-D4": 27.5, "ωB97M(2)": 32.7, "CCSD(T)": 34.4}, {"member": "WCl5 (X = Cl)", "note": "WCl5 has a degenerate ground state, whose spin–orbit lowering (about 13 kJ/mol to first order) is treated only roughly, and may be missed in part or wholly. Every method shares that error.", "ωB97M-V": 57.7, "PBE0-D3(BJ)": 52.3, "r²SCAN-D4": 62.6, "ωB97M(2)": 59.3, "CCSD(T)": 61.7}, {"member": "WBr5 (X = Br)", "note": "WBr5 has a degenerate ground state, whose spin–orbit lowering (about 14 kJ/mol to first order) is treated only roughly, and may be missed in part or wholly. Every method shares that error.", "ωB97M-V": 54.6, "PBE0-D3(BJ)": 47.5, "r²SCAN-D4": 60.7, "ωB97M(2)": 58.2, "CCSD(T)": 57.9}], "agreement": {"margin": 4.0, "all methods": {"on_each_member's_sign": {"agree": 3, "disagree": 0}, "on_each_pair's_order": {"agree": 2, "disagree": 0, "too_close_to_tell": 1}}, "PBE0-D3(BJ) against ωB97M-V": {"on_each_member's_sign": {"agree": 3, "disagree": 0}, "on_each_pair's_order": {"agree": 2, "disagree": 0, "too_close_to_tell": 1}, "mean_difference": -4.07, "mean_absolute_difference_as_percent_of_the_mean_size": 8.9, "mean_absolute_difference_in_changes_between_members_as_percent_of_their_mean_size": 28.6}, "r²SCAN-D4 against ωB97M-V": {"on_each_member's_sign": {"agree": 3, "disagree": 0}, "on_each_pair's_order": {"agree": 2, "disagree": 0, "too_close_to_tell": 1}, "mean_difference": 2.23, "mean_absolute_difference_as_percent_of_the_mean_size": 10.6, "mean_absolute_difference_in_changes_between_members_as_percent_of_their_mean_size": 40.2}, "ωB97M(2) against ωB97M-V": {"on_each_member's_sign": {"agree": 3, "disagree": 0}, "on_each_pair's_order": {"agree": 2, "disagree": 0, "too_close_to_tell": 1}, "mean_difference": 2.03, "mean_absolute_difference_as_percent_of_the_mean_size": 4.2, "mean_absolute_difference_in_changes_between_members_as_percent_of_their_mean_size": 10.4}, "CCSD(T) against ωB97M-V": {"on_each_member's_sign": {"agree": 3, "disagree": 0}, "on_each_pair's_order": {"agree": 2, "disagree": 0, "too_close_to_tell": 1}, "mean_difference": 3.3, "mean_absolute_difference_as_percent_of_the_mean_size": 6.9, "mean_absolute_difference_in_changes_between_members_as_percent_of_their_mean_size": 5.4}}}]}